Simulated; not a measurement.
{"formula": "Sc4Zr2Sn3C3", "space_group": "C2/c", "property": "Bader charges", "method": {"name": "r²SCAN, with Bader's analysis of the density", "program": "our DFT code", "known_error": "In our tests on over 100 crystals, our DFT code's and VASP's mean charges of an element differed by 0.01 e in the median, and by about 0.3 e at most, in perchlorates, where our DFT code's match a calculation with all the electrons."}, "notes": ["A Bader charge is not an oxidation state: in a salt it's usually smaller, and in an alloy it also counts how the atoms share the space.", "Our own script averages the atoms' charges, and gives any maximum of the density on a bond between two like atoms of a non-metal or metalloid to those atoms.", "Electrons between the atoms, as in an electride, count as an atom's unless the density has a maximum there.", "The values leave out spin–orbit coupling.", "The remaining notes are on the crystal's structure and ground state.", "r²SCAN puts grey tin, the reference for Sn, about 0.1 eV per atom too far below white tin, the metal (against the real difference in Mehl et al., arXiv:2010.07168). So a metal's formation energy can be about 0.1 eV too high for each Sn atom, as our fit to measured intermetallics also finds, with a wide scatter. That changes its energy above the hull only where elemental Sn is a competing phase."], "values": {"mean_charges_e": {"Sc": 1.61, "Zr": 1.69, "Sn": -1.04, "C": -2.24}, "mean_basin_volumes_Å3": {"Sc": 10.9, "Zr": 14.3, "Sn": 31.6, "C": 17.0}}, "structure": {"cell": {"a": 10.12, "b": 5.844, "c": 15.119, "beta": 102.93}, "sites": [["Sc", "8f", 0.111, 0.0796, 0.0833], ["Sc", "8f", 0.2203, 0.0856, 0.4167], ["Zr", "8f", 0.0579, 0.4146, 0.918], ["Sn", "4e", 0, 0.9154, 0.25], ["Sn", "8f", 0.1653, 0.4181, 0.2492], ["C", "4c", 0.25, 0.25, 0], ["C", "8f", 0.0806, 0.2581, 0.5]], "relaxed_in": "r²SCAN", "starting_structure": "a calculated one from the Open Quantum Materials Database"}, "ground_state": {"method": "r²SCAN", "program": "our DFT code", "energy_above_hull_meV_per_atom": 3, "magnetic_order": "none"}, "run_times": {"this_property": ["Our DFT code, r²SCAN single point with Bader charges (24 atoms, 225 k-points): 41 s on 16 vCPUs (AMD EPYC)."]}}